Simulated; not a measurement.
{"formula": "Ag2InAlSe4", "space_group": "I-4", "property": "point defect", "of": {"defect": "Cr on In's site"}, "method": {"name": "HSE06 supercell at one k-point, with the atoms held where r²SCAN+rVV10 left them after a search in PBEsol, and corrected for its size", "program": "VASP 6.6.1, with our DFT code for the band gap and the permittivities, and pydefect 0.10.1 for the correction", "known_error": "Twelve levels of V to Ni in five semiconductors, none an oxide or halide, lay 0.2 eV too near the valence band on average and up to 0.75."}, "notes": ["Charges from +3 to −3 were calculated, in a supercell of 48 atoms whose images lie 11.1 Å apart. There, at one mean-value k-point, away from Γ, VASP relaxed 33 defect structures with PBEsol, and then, with r²SCAN+rVV10, the best at each charge that the defect held. A relaxation stops, often at its first step in the second functional, once it is predicted to gain under 4 meV more in the first or 8 meV in the second, and that gain is counted. One that runs out of steps may have up to 50 meV left. The size correction (after Kumagai and Oba) uses a static permittivity of 9.6 to 9.7 by axis.", "Where Cr has a partly filled d or f shell, its levels are less sure, since its structures and spins are r²SCAN's, and a hybrid too can misplace such a shell.", "Only the nearest neighbours are listed, so longer bonds may be left out.", "The remaining notes are on the crystal's structure and ground state.", "r²SCAN+rVV10 puts Cu's and Ag's filled d levels too high, so such a compound's gap is typically 0.6 to 1.1 eV too narrow, and can close."], "structure": {"cell": {"a": 6.051, "c": 11.316}, "sites": [["Ag", "2a", 0, 0, 0], ["Ag", "2c", 0, 0.5, 0.25], ["In", "2b", 0, 0, 0.5], ["Al", "2d", 0, 0.5, 0.75], ["Se", "8g", 0.2292, 0.2652, 0.632]], "relaxed_in": "r²SCAN+rVV10", "starting_structure": "a calculated one from the Materials Project"}, "values": {"host_band_gap_eV": 1.61, "stable_charges": [1, 0, -1], "transition_levels": [{"charges": "+1/0", "above_valence_band_eV": 0.14, "below_conduction_band_eV": 1.47}, {"charges": "0/-1", "above_valence_band_eV": 0.95, "below_conduction_band_eV": 0.65}]}, "ground_state": {"method": "r²SCAN+rVV10", "program": "our DFT code", "energy_above_hull_meV_per_atom": 1, "magnetic_order": "none"}, "notes_on_the_results": {"notes": ["VASP then ran HSE06 on three of the defect's structures and on the perfect cell, with the atoms held. Those are the states that were stable in r²SCAN or might become so, and the hybrid hasn't tested any other charge. The valence-band top is the perfect cell's highest level, moved by r²SCAN's step from its k-point to the true top, and the gap of 1.6 eV is HSE06's by our DFT code.", "As the Fermi level rises through the gap, the defect's charge goes from +1 to 0, then −1. (+1/0) lies 0.14 eV above the valence-band top and 1.47 eV below the conduction-band bottom. (0/−1) lies 0.95 eV above the valence-band top and 0.65 eV below the conduction-band bottom.", "Counting from the valence-band top, the study from r²SCAN+rVV10's energies, in the same gap, has (+1/0) at 0.49 eV; (0/−1) at 1.29 eV.", "At a charge of +1, with two unpaired electrons and 75% of the atoms' spin on one Cr, it has 4 Se at 2.39 Å, where In had 4 Se at 2.59 Å. At a charge of 0, with three unpaired electrons and 88% of the atoms' spin on one Cr, it has 4 Se at 2.45 Å, where In had 4 Se at 2.59 Å. At a charge of −1, with four unpaired electrons and 96% of the atoms' spin on one Cr, it has 4 Se at 2.49 to 2.54 Å, where In had 4 Se at 2.59 Å."]}, "run_times": {"this_property": ["Our DFT code, r²SCAN single point, 2 runs (8 atoms): 12 s (200 k-points) and 14 s (4×4×4 k-mesh) on 4 vCPUs.", "Our DFT code, r²SCAN single point with band energies, 3 runs (8 atoms): from 7 s (5×5×5 k-mesh, bands at 4 k-points) to 13 s (4×4×4 k-mesh, bands at 3 k-points) on 4 vCPUs, summing to 31 s.", "Our DFT code, HSE06 single point with band energies (8 atoms, 75 k-points, bands at 2 k-points): 43 s on 16 vCPUs (AMD EPYC).", "Our DFT code, r²SCAN DFPT Γ-point phonons, permittivity and Born charges with their ground state (8 atoms, 5×5×5 k-mesh, 8×8×8 k-mesh for the density and further k-points of its own for the field's response): 3.4 min on 4 vCPUs (AMD EPYC).", "pydefect, finite-size charge corrections, 37 runs: 2 to 3 s each on 4 vCPUs, summing to 82 s.", "Its runs, timed or not, include those on the perfect crystal, and the semilocal search for the defect's structures."]}}